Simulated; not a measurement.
{"formula": "Pb2SiSe4", "space_group": "P2_1/c", "property": "Bader charges", "method": {"name": "r²SCAN+rVV10, with Bader's analysis of the density", "program": "our DFT code", "known_error": "In our tests on over 100 crystals, our DFT code's and VASP's mean charges of an element differed by 0.01 e in the median, and by about 0.3 e at most, in perchlorates, where our DFT code's match a calculation with all the electrons."}, "notes": ["A Bader charge is not an oxidation state: in a salt it's usually smaller, and in an alloy it also counts how the atoms share the space.", "Our own script averages the atoms' charges, and gives any maximum of the density on a bond between two like atoms of a non-metal or metalloid to those atoms.", "The values leave out spin–orbit coupling.", "The remaining notes are on the crystal's structure and ground state.", "Without spin–orbit coupling, the gap in r²SCAN+rVV10 of a compound of Pb, Bi or Po can be far wider than the real one, as it is in PbTe and Bi₂Te₃.", "With spin–orbit coupling a gap in r²SCAN+rVV10 is usually too narrow, so it needn't be nearer the real one than the gap without."], "caution": "The crystal's structure or ground state is in some doubt; see the notes after the results.", "values": {"mean_charges_e": {"Pb": 0.98, "Si": 2.23, "Se": -1.05}, "mean_basin_volumes_Å3": {"Pb": 26.6, "Si": 8.0, "Se": 34.4}}, "structure": {"cell": {"a": 8.557, "b": 7.135, "c": 13.696, "beta": 108.06}, "sites": [["Pb", "4e", 0.0552, 0.1541, 0.3718], ["Pb", "4e", 0.4422, 0.6469, 0.1347], ["Si", "4e", 0.2023, 0.2422, 0.1438], ["Se", "4e", 0.0701, 0.7386, 0.9457], ["Se", "4e", 0.2543, 0.527, 0.7364], ["Se", "4e", 0.2704, 0.0246, 0.7635], ["Se", "4e", 0.3686, 0.2331, 0.5422]], "relaxed_in": "r²SCAN+rVV10", "starting_structure": "a measured one from the Crystallography Open Database"}, "ground_state": {"method": "r²SCAN+rVV10", "program": "our DFT code", "energy_above_hull_meV_per_atom": 0, "magnetic_order": "none"}, "notes_on_the_results": {"notes": ["The remaining notes are on the crystal's structure and ground state.", "The ground state's band edges weren't searched for again with spin–orbit coupling, so its gap with that may be too wide."]}, "run_times": {"this_property": ["Our DFT code, r²SCAN+rVV10 single point with Bader charges (28 atoms, 48 k-points): 37 s on 16 vCPUs (AMD EPYC)."]}}